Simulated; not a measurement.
{"formula": "Mn3O5F", "space_group": "P-1", "property": "orbital make-up of the electronic states", "method": {"name": "r²SCAN+U (U = 1.7 eV on Mn), with Löwdin's projections of the states", "program": "our DFT code", "known_error": "In our tests on eleven compounds of Cr to Ni, VASP's U, which acts on other orbitals than our DFT code's, gave the d states 1 to 9 points more of the valence edge, in one made the lowest empty state another band's, and moved the d states' centre up by up to 0.4 eV and the anion's p down by up to 0.6 in the five where those were compared, while another choice of orbitals often changes a share by 10 to 60% of itself."}, "notes": ["Our DFT code projects the states on free atoms' orbitals, made orthogonal by Löwdin's method, and our own script averages over energy, so counts and shares are approximate.", "A shell's centre is the mean energy of the middle 80% of its filled states, over all its element's atoms, and its marks are the means around their 10% and 90% points. Its count includes its share of the bonds, so a formally empty shell has one too.", "What a shell has below the lowest energy that is counted, as in the 2s bands of N, O and F, is left out, so its count can be short.", "Energies are from the Fermi level, and states are counted down to −12 eV. A shell may have gaps between its marks, so its centre is a mean and needn't be a level. Weight in a distant band can pull a mark far out, and the centre too.", "The U lowers the filled states of the shell that it acts on and raises the empty ones, so these figures depend on its size.", "Densities of states are of both spins, and are converged to about 5%, except beside narrow peaks and in dips. Those at the Fermi level are averaged over about 0.1 eV, so beside a steep edge they take in its tail.", "The rest of the states lies in shells that aren't named, such as most elements' outer s, or in no orbital, as between the atoms. Most metals' empty p shells aren't projected on, so their neighbours' counts and shares take in part of that weight.", "The remaining notes are on the crystal's structure and ground state.", "r²SCAN+U can choose the wrong magnetic order, or give one to a crystal that really has none."], "caution": "The crystal's structure or ground state is in some doubt; see the notes after the results.", "values": {"filled_shells": {"Mn 3d": {"electrons_per_atom": 4.8, "centre_eV": -4.82, "lower_mark_eV": -7.1, "upper_mark_eV": -2.0}, "O 2p": {"electrons_per_atom": 5.0, "centre_eV": -3.98, "lower_mark_eV": -6.7, "upper_mark_eV": -1.5}, "F 2p": {"electrons_per_atom": 5.6, "centre_eV": -6.06, "lower_mark_eV": -7.7, "upper_mark_eV": -3.7}}, "states_at_the_fermi_level_per_eV_per_atom": 0.12, "mean_states_per_eV_per_atom_in_ranges_from_the_fermi_level": {"−1.5 to 0 eV": 0.27, "−0.3 to 0 eV": 0.096, "0 to 0.3 eV": 0.13, "0 to 1.5 eV": 0.19}, "shares_at_the_fermi_level_percent": {"Mn 3d": 60, "O 2p": 27, "F 2p": 2, "the rest": 10}, "states_at_the_fermi_level_per_eV_per_atom_of_its_element": {"Mn 3d": 0.22, "O 2p": 0.061, "F 2p": 0.021}}, "structure": {"cell": {"a": 5.333, "b": 5.377, "c": 6.886, "alpha": 73.49, "beta": 72.95, "gamma": 73.65}, "sites": [["Mn", "1a", 0, 0, 0], ["Mn", "1b", 0, 0, 0.5], ["Mn", "2i", 0.3486, 0.3339, 0.1594], ["Mn", "2i", 0.3568, 0.307, 0.6686], ["O", "2i", 0.1088, 0.0957, 0.7046], ["O", "2i", 0.2389, 0.2277, 0.9627], ["O", "2i", 0.3054, 0.6895, 0.0013], ["O", "2i", 0.3586, 0.9826, 0.3304], ["O", "2i", 0.4318, 0.4398, 0.3717], ["F", "2i", 0.0334, 0.6065, 0.6811]], "relaxed_in": "r²SCAN+U (U = 1.7 eV on Mn)", "starting_structure": "a calculated one from the Materials Project"}, "ground_state": {"method": "r²SCAN+U", "program": "our DFT code", "energy_above_hull_meV_per_atom": 33, "magnetic_order": "ferromagnetic", "kind_of_order_is_decided_in_this_method": false}, "notes_on_the_results": {"notes": ["Within 1.5 eV of the Fermi level the density of states, per eV and atom and averaged over about 0.1 eV, is highest (0.67) at −1.25 eV. Within 1.5 eV of the Fermi level it is lowest (0.013) at −0.65 eV.", "The remaining notes are on the crystal's structure and ground state.", "The electrons with a U may settle in several states, and this is the lowest that a search found in this cell.", "The crystal comes out as a metal with its U, which suits insulators: a U favours moments, and an order of charges or orbitals that would open a gap can be missed."]}, "run_times": {"this_property": ["Our DFT code, r²SCAN+U single point with density of states (18 atoms, 294 k-points, 1,690-point k-mesh for the density of states, spin-polarised): 3.4 min on 16 vCPUs (AMD EPYC)."]}}